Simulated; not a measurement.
{"formula": "IrPd", "space_group": "Pmmn", "property": "electric field gradients and quadrupole couplings", "method": {"name": "r²SCAN", "program": "our DFT code", "known_error": "These runs use's own PAW data, which differ from the ground state's."}, "notes": ["The gradients are for atoms at rest. Vzz is the tensor's principal value of largest size. A coupling is the size of eQVzz/h, for the isotope's tabulated quadrupole moment Q (Stone, IAEA, INDC(NDS)-0833, 2021).", "Spin–orbit coupling is left out, which can move the gradients at and beside Ir. In our tests it moved some heavy elements' by next to nothing, and Bi's in Bi₂Se₃ by over half."], "caution": "Some of these results are doubtful; see the notes after them.", "structure": {"origin_choice": 2, "cell": {"a": 2.743, "b": 3.842, "c": 5.503}, "sites": [["Ir", "2a", 0.25, 0.25, 0.1103], ["Pd", "2a", 0.25, 0.25, 0.6249]], "relaxed_in": "r²SCAN", "starting_structure": "a calculated one from the Alexandria database"}, "values": {"sites": {"Ir": {"Vzz_1e21_V_per_m2": 4.4, "asymmetry": 0.34, "Vzz_axis": "along b", "isotope": "191Ir", "quadrupole_coupling_size_MHz": 86.8, "highest_NQR_line_MHz": 44.3}, "Pd": {"Vzz_1e21_V_per_m2": 1.7, "asymmetry": 0.65, "isotope": "105Pd", "quadrupole_coupling_size_MHz": 27.2, "highest_NQR_line_MHz": 7.62}}}, "ground_state": {"method": "r²SCAN", "program": "our DFT code", "energy_above_hull_meV_per_atom": 81, "magnetic_order": "none"}, "notes_on_the_results": {"notes": ["By Löwdin's projections in our DFT code, Ir's d orbitals hold 7.84 electrons, and dxy + dx²−y² − (dxz + dyz)/2 − dz² is +0.07, with z along the axis of Vzz. These counts move charge from anions to cations, so they compare only between sites with like neighbours, and to about 0.03 electron. A positive imbalance makes Vzz more positive, but uneven p orbitals, which aren't counted, often outweigh it.", "The gradient at Pd is what is left of large parts that cancel. In our repeats of gradients over 0.3 × 10²¹ V/m² that passed our other checks, our DFT code's and VASP's sizes differed by over a quarter at 3 of 36 sites of Pd.", "The gradient at Ir is less sure than the known error says.", "At Pd, a coarser mesh of k-points may change the gradient by up to a quarter, or by 0.04 × 10²¹ V/m² where it is small."]}, "run_times": {"this_property": ["Our DFT code, r²SCAN single point with electric field gradients (4 atoms, 17,052 k-points): 56 s on 16 vCPUs (Intel Xeon).", "Our DFT code, r²SCAN single point with electric field gradients on a coarser k-mesh as a check (4 atoms, 6,776 k-points): 44 s on 4 vCPUs (Intel Xeon).", "Our DFT code, r²SCAN single point (4 atoms, 3,564 k-points): 48 s on 4 vCPUs (Intel Xeon).", "Together these used 21 vCPU-minutes."]}}